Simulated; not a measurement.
{"formula": "LiDyS2", "space_group": "R-3m", "property": "Seebeck coefficient against doping and temperature", "of": {"carriers": "holes"}, "method": {"name": "Boltzmann equation at a constant relaxation time, on r²SCAN's bands with spin–orbit coupling", "program": "VASP 6.6.1 and BoltzTraP2 26.3.1", "known_error": "In our only tests with gaps over 1 eV in r²SCAN, on three oxides and TiCoSb, whose gaps reach 2.2 eV, it fell short of all 14 measured coefficients, typically by a third."}, "notes": ["The bands are VASP's, with its own PAW files, since our DFT code can't give spin–orbit coupling with the PAW files that we made to hold 4f in the core. So their gap without the coupling can differ from the ground state's.", "BoltzTraP2 interpolated the bands from 298 k-points that symmetry leaves distinct, and misses further points near the edges by about 3 meV.", "Each mass is that of one parabolic band with as many holes and the same conductivity or Seebeck coefficient.", "The values without an axis are for grains of all orientations side by side.", "While one sign of carrier conducts, the coefficient depends on how the relaxation time changes with energy, and not on its length. The second set of values has scattering in proportion to the density of states, which in doped crystals missed measurements by more, nearly always falling short, and sometimes had the wrong sign.", "Doping only moves the Fermi level in the static crystal's bands, which is crude at 10²¹ per cm³. Phonon drag and polarons are left out, and whether the crystal can be so doped or so heated isn't calculated.", "The remaining notes are on the crystal's structure and ground state.", "Dy is calculated as trivalent, with its 4f electrons held in the core, so their moment and levels are left out. Its PAW file is pslibrary's, regenerated with an added f projector that was set by agreement with VASP.", "The gap in r²SCAN is usually too narrow, but the 4f levels that are left out, above all Pr's and Tb's, can really lie inside a wide gap, and make the real one narrower still."], "caution": "Some of these results are doubtful; see the notes after them.", "values": {"net_doping_per_cm3": [1e+18, 1e+19, 1e+20, 1e+21], "seebeck_coefficient_microvolt_per_K": {"300 K": [574, 376, 179, 53], "600 K": [651, 453, 258, 106], "900 K": [712, 514, 319, 153]}, "seebeck_coefficient_with_scattering_by_density_of_states_microvolt_per_K": {"300 K": [562, 363, 164, 13], "600 K": [613, 414, 216, 44], "900 K": [652, 454, 256, 79]}, "seebeck_coefficient_by_axis_microvolt_per_K": {"a": {"300 K": [611, 412, 213, 71], "600 K": [695, 497, 300, 134], "900 K": [757, 559, 362, 181]}, "c": {"300 K": [560, 361, 164, 30], "600 K": [622, 424, 227, 68], "900 K": [670, 472, 276, 107]}}, "conductivity_over_relaxation_time_1e18_per_ohm_m_s": {"300 K": [0.028, 0.28, 2.8, 24], "600 K": [0.027, 0.27, 2.6, 23], "900 K": [0.025, 0.25, 2.5, 22]}, "conductivity_over_relaxation_time_by_axis_1e18_per_ohm_m_s": {"a": {"300 K": [0.012, 0.12, 1.3, 20], "600 K": [0.016, 0.16, 1.6, 20], "900 K": [0.018, 0.18, 1.8, 21]}, "c": {"300 K": [0.061, 0.61, 5.8, 31], "600 K": [0.049, 0.48, 4.6, 29], "900 K": [0.038, 0.38, 3.7, 26]}}, "fermi_level_below_the_valence_band_top_eV": {"300 K": [-0.12, -0.06, 0.01, 0.18], "600 K": [-0.28, -0.16, -0.03, 0.17], "900 K": [-0.47, -0.29, -0.1, 0.14]}, "conductivity_mass_in_electron_masses": {"300 K": [1.0, 1.0, 1.0, 1.2], "600 K": [1.1, 1.1, 1.1, 1.2], "900 K": [1.1, 1.1, 1.1, 1.3]}, "seebeck_mass_in_electron_masses": {"300 K": [1.9, 1.9, 1.7, 1.8], "600 K": [1.7, 1.7, 1.7, 1.9], "900 K": [1.8, 1.8, 1.8, 2.1]}, "highest_power_factor_over_relaxation_time_1e10_W_per_m_K2_s": {"300 K": 9.1, "600 K": 26, "900 K": 52}, "doping_at_that_power_factor_per_cm3": {"300 K": 1e+20, "600 K": 1e+21, "900 K": 1e+21}, "seebeck_coefficient_at_that_power_factor_microvolt_per_K": {"300 K": 167, "600 K": 106, "900 K": 153}, "gap_of_these_bands_eV": 2.33}, "structure": {"cell": {"a": 3.903, "c": 18.51}, "sites": [["Li", "3a", 0, 0, 0], ["Dy", "3b", 0, 0, 0.5], ["S", "6c", 0, 0, 0.2498]], "relaxed_in": "r²SCAN", "starting_structure": "a calculated one from the Materials Project"}, "ground_state": {"method": "r²SCAN", "program": "our DFT code", "energy_above_hull_meV_per_atom": 0, "magnetic_order_without_4f_moments": "none"}, "notes_on_the_results": {"notes": ["The bands have a gap of 2.33 eV, against a gap of 2.35 eV without spin–orbit coupling. The 4f electrons of Dy are held in the core. That leaves out their moments, which would scatter the carriers, and their levels, which may lie in the gap and trap them.", "Within 0.3 eV of their top, the valence bands have maxima at Γ (one valley), at Γ (one valley, 0.12 eV lower) and at Γ (one valley, 0.23 eV lower).", "The highest power factor is sought among the dopings of 10¹⁷ to 10²¹ per cm³ that give the coefficient the carriers' own sign, and leave the Fermi level within 0.5 eV of the gap. At 600 and 900 K it is still rising at one of those limits.", "The remaining notes are on the crystal's structure and ground state.", "Only estimates put some other structures of this formula higher, so one may still be lower. They rest partly on a stored DFT result in VASP's r²SCAN, shifted by a fit to the scale of our DFT code's r²SCAN, and partly on a structure that a learned potential relaxed, and DFT didn't."]}, "run_times": {"this_property": ["VASP, r²SCAN single point, 2 runs (4 atoms): 26 s (64 k-points, light settings) and 54 s (256 k-points) on 4 vCPUs (AMD EPYC).", "VASP, r²SCAN single point with band energies (4 atoms, 108 k-points, bands at 134 k-points): 2.2 min on 4 vCPUs (AMD EPYC).", "VASP, r²SCAN+SOC single point with band energies, 3 runs (4 atoms, 108 k-points): from 3.6 min (bands at 58 k-points) to 4.7 min (bands at 148 k-points) on 16 vCPUs, summing to 13 min.", "BoltzTraP2, band interpolation and Boltzmann transport (4 atoms, 4 bands, 298 irreducible k-points): 7 s on 4 vCPUs (Intel Xeon).", "BoltzTraP2, band interpolation and search for valleys (4 atoms, 4 bands, 298 irreducible k-points): 6 s on 4 vCPUs (Intel Xeon).", "Together these used 3.6 vCPU-hours."]}}